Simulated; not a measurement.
{"formula": "La3CuAl3Sn2", "space_group": "P-62m", "property": "electric field gradients and quadrupole couplings", "method": {"name": "r²SCAN", "program": "dft", "known_error": "In our tests on 74 crystals, 83 quadrupole couplings of various elements lay typically 10% from the measured ones, and within 25% four times in five, though small ones can be far off."}, "notes": ["The gradients are for atoms at rest. Vzz is the tensor's principal value of largest size. A coupling is the size of eQVzz/h, for the isotope's tabulated quadrupole moment Q (Stone, IAEA, INDC(NDS)-0833, 2021).", "Spin–orbit coupling is left out, which can move the gradients at and beside Sn. In our tests it moved some heavy elements' by next to nothing, and Bi's in Bi₂Se₃ by over half."], "caution": "Some of these results are doubtful; see the notes after them.", "values": {"sites": {"La": {"Vzz_1e21_V_per_m2": 5.31, "asymmetry": 0.51, "isotope": "139La", "quadrupole_coupling_size_MHz": 26.4, "highest_NQR_line_MHz": 5.51}, "Cu": {"Vzz_1e21_V_per_m2": -1.01, "asymmetry": 0.0, "Vzz_axis": "along c", "isotope": "63Cu", "quadrupole_coupling_size_MHz": 5.38, "highest_NQR_line_MHz": 2.69}, "Al": {"Vzz_1e21_V_per_m2": 1.35, "asymmetry": 0.22, "isotope": "27Al", "quadrupole_coupling_size_MHz": 4.78, "highest_NQR_line_MHz": 1.42}, "Sn": {"Vzz_1e21_V_per_m2": -20.0, "asymmetry": 0.0}}}, "structure": {"cell": {"a": 7.591, "c": 4.5}, "sites": [["La", "3f", 0.3873, 0, 0], ["Cu", "1a", 0, 0, 0], ["Al", "3g", 0.7858, 0, 0.5], ["Sn", "2d", "1/3", "2/3", 0.5]], "relaxed_in": "r²SCAN", "starting_structure": "a guess, made by putting other elements into a known structure and scaling its cell"}, "ground_state": {"method": "r²SCAN", "program": "dft", "energy_above_hull_meV_per_atom": 93, "magnetic_order": "none"}, "notes_on_the_results": {"notes": ["By Löwdin's projections, Cu's d orbitals hold 9.67 electrons, and dxy + dx²−y² − (dxz + dyz)/2 − dz² is +0.02, with z along the axis of Vzz. These counts move charge from anions to cations, so they compare only between sites with like neighbours, and to about 0.03 electron. A positive imbalance makes Vzz more positive, but uneven p orbitals, which aren't counted, often outweigh it.", "At La, Al and Sn, a coarser mesh of k-points may change the gradient by up to a quarter, or by 0.04 × 10²¹ V/m² where it is small."]}, "run_times": {"this_property": ["r²SCAN single point with electric field gradients (9 atoms, 2,178 k-points): 24 s on 16 vCPUs (AMD EPYC).", "r²SCAN single point with electric field gradients (9 atoms, 1,134 k-points): 39 s on 4 vCPUs (AMD EPYC).", "r²SCAN single point (9 atoms, 539 k-points): 36 s on 4 vCPUs (AMD EPYC).", "Together these used 11 vCPU-minutes."]}}